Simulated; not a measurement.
{"formula": "WGe2", "space_group": "I4/mmm", "property": "plasma frequency and Fermi velocity", "method": {"name": "r²SCAN", "program": "The DFT code and BoltzTraP2 26.3.1", "known_error": "In our tests on 28 metals, its plasma frequencies missed the measured ones by 13% in the median and were mostly too high, most of all in the magnets Fe and FeSn, at 1.7 and 2.6 times the measured."}, "notes": ["BoltzTraP2 interpolated the bands from 387 irreducible k-points. The sums over the Fermi surface are at 300 K, without spin–orbit coupling. The plasma frequency is Drude's, unscreened. All electrons are taken to have one mean free path λ, which isn't calculated. Correlations that make electrons heavier are left out.", "The remaining notes are on the crystal's structure and ground state.", "The measured crystal that matches it was made under high pressure, and may be only metastable at normal pressure.", "A real form can lie above another if it is made at high pressure or temperature. DFT can also misrank two forms, as r²SCAN puts rutile above anatase, and hcp Co above bcc."], "caution": "The crystal's structure or ground state is in some doubt; see the notes after the results.", "structure": {"cell": {"a": 3.323, "c": 8.179}, "sites": [["W", "2a", 0, 0, 0], ["Ge", "4e", 0, 0, 0.3377]], "relaxed_in": "r²SCAN", "starting_structure": "a calculated one from the Materials Project"}, "values": {"plasma_frequency_eV": 2.91, "rms_fermi_velocity_1e5_m_per_s": 5.21, "resistivity_times_mean_free_path_1e-16_ohm_m2": 35.9, "lowest_plasma_frequency_eV": 2.64, "highest_plasma_frequency_eV": 3.39, "resistivity_times_mean_free_path_along_best_axis_1e-16_ohm_m2": 28.4, "resistivity_times_mean_free_path_along_worst_axis_1e-16_ohm_m2": 41.3}, "ground_state": {"method": "r²SCAN", "program": "dft", "energy_above_hull_meV_per_atom": 127, "magnetic_order": "none"}, "notes_on_the_results": {"notes": ["The plasma frequency is 2.64 eV in the ab plane and 3.39 along c, with a root mean square of 2.91.", "The resistivity times λ is 41.3 × 10⁻¹⁶ Ω m² in the ab plane and 28.4 along c, with a harmonic mean of 35.9.", "The remaining notes are on the crystal's structure and ground state.", "Another structure of this formula, one from the Materials Project in space group Pnma, lies 58 meV per atom below the crystal."]}, "run_times": {"this_property": ["r²SCAN single point with band energies, 3 runs (3 atoms, 972 k-points): from 3 s (bands at 153 k-points) to 5 s (bands at 320 k-points) on 4 vCPUs (AMD EPYC), summing to 13 s.", "BoltzTraP2, band interpolation and Boltzmann transport, 2 runs (3 atoms, 2 bands): 6 s (153 irreducible k-points) and 7 s (387 irreducible k-points) on 4 vCPUs (Intel Xeon).", "Together these used 1.7 vCPU-minutes."]}}